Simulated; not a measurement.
{"formula": "BaCu2SnS4", "space_group": "P3_121", "property": "Seebeck coefficient against doping and temperature", "of": {"carriers": "holes"}, "method": {"name": "Boltzmann equation at a constant relaxation time, on r²SCAN's bands with spin–orbit coupling", "program": "The DFT code and BoltzTraP2 26.3.1", "known_error": "In our tests on 18 doped crystals with gaps under 1 eV in r²SCAN, it missed 76 measured coefficients by 24 μV/K in the median, and nine in ten by under 100. Our checks add no k-points between the lines that a note describes, so a value can occasionally be off by several times what they show, above all where many bands cross near an edge, as in a supercell."}, "notes": ["Each mass is that of one parabolic band with as many holes and the same conductivity or Seebeck coefficient. Those are of the holes alone, and count the undoped crystal's own among them.", "The values without an axis are for grains of all orientations side by side.", "While one sign of carrier conducts, the coefficient depends on how the relaxation time changes with energy, and not on its length. The second set of values has scattering in proportion to the density of states, which in doped crystals missed measurements by more, nearly always falling short, and sometimes had the wrong sign.", "The highest power factor is sought among the dopings of 10¹⁷ to 10²¹ per cm³ that give the coefficient the carriers' own sign, and leave the Fermi level within 0.5 eV of the gap.", "Doping only moves the Fermi level in the static crystal's bands, which is crude at 10²¹ per cm³. Phonon drag and polarons are left out, and whether the crystal can be so doped or so heated isn't calculated.", "The remaining notes are on the crystal's structure and ground state.", "r²SCAN puts Cu's and Ag's filled d levels too high, so such a compound's gap is typically 0.6 to 1.1 eV too narrow, and can close."], "caution": "Some of these results are doubtful; see the notes after them.", "values": {"net_doping_per_cm3": [1e+18, 1e+19, 1e+20, 1e+21], "seebeck_coefficient_microvolt_per_K": {"300 K": [518, 324, 154, 58], "600 K": [628, 436, 247, 101], "900 K": [-75, 475, 310, 138]}, "seebeck_coefficient_with_scattering_by_density_of_states_microvolt_per_K": {"300 K": [416, 227, 89, -2], "600 K": [452, 344, 161, 18], "900 K": [-455, 36, 215, 53]}, "seebeck_coefficient_by_axis_microvolt_per_K": {"a": {"300 K": [518, 325, 153, 48], "600 K": [624, 430, 240, 92], "900 K": [-23, 471, 300, 129]}, "c": {"300 K": [512, 319, 158, null], "600 K": [656, 470, 285, null], "900 K": [-222, 494, 351, null]}}, "conductivity_over_relaxation_time_1e18_per_ohm_m_s": {"300 K": [0.024, 0.23, 2.1, 13], "600 K": [0.017, 0.17, 1.6, 11], "900 K": [0.039, 0.13, 1.2, 8.9]}, "conductivity_over_relaxation_time_by_axis_1e18_per_ohm_m_s": {"a": {"300 K": [0.031, 0.3, 2.7, 15], "600 K": [0.022, 0.22, 2.1, 13], "900 K": [0.043, 0.16, 1.5, 11]}, "c": {"300 K": [0.0095, 0.092, 0.78, null], "600 K": [0.0076, 0.075, 0.73, null], "900 K": [0.03, 0.068, 0.64, null]}}, "undoped_seebeck_coefficient_microvolt_per_K": {"600 K": -502, "900 K": -355}, "undoped_seebeck_coefficient_with_scattering_by_density_of_states_microvolt_per_K": {"600 K": -624, "900 K": -406}, "undoped_seebeck_coefficient_by_axis_microvolt_per_K": {"a": {"600 K": -463, "900 K": -332}, "c": {"600 K": -599, "900 K": -409}}, "undoped_conductivity_over_relaxation_time_1e18_per_ohm_m_s": {"600 K": 0.003, "900 K": 0.062}, "undoped_conductivity_over_relaxation_time_by_axis_1e18_per_ohm_m_s": {"a": {"600 K": 0.0032, "900 K": 0.065}, "c": {"600 K": 0.0026, "900 K": 0.055}}, "undoped_carriers_of_each_sign_per_cm3": {"600 K": 2e+16, "900 K": 5.2e+17}, "fermi_level_below_the_valence_band_top_eV": {"300 K": [-0.08, -0.02, 0.05, 0.2], "600 K": [-0.25, -0.13, 0.0, 0.18], "900 K": [-0.43, -0.26, -0.08, 0.13]}, "conductivity_mass_in_electron_masses": {"300 K": [1.2, 1.2, 1.4, 2.2], "600 K": [1.6, 1.6, 1.7, 2.5], "900 K": [2.3, 2.3, 2.4, 3.2]}, "seebeck_mass_in_electron_masses": {"300 K": [1.2, 1.2, 1.4, 2.0], "600 K": [1.5, 1.5, 1.5, 1.8], "900 K": [1.7, 1.7, 1.7, 1.8]}, "highest_power_factor_over_relaxation_time_1e10_W_per_m_K2_s": {"300 K": 4.9, "600 K": 13, "900 K": 18}, "doping_at_that_power_factor_per_cm3": {"300 K": 1e+20, "600 K": 4e+20, "900 K": 6e+20}, "seebeck_coefficient_at_that_power_factor_microvolt_per_K": {"300 K": 141, "600 K": 144, "900 K": 169}, "gap_of_these_bands_eV": 0.74}, "structure": {"cell": {"a": 6.389, "c": 15.718}, "sites": [["Ba", "3a", 0.4261, 0, "1/3"], ["Cu", "6c", 0.0635, 0.4321, 0.4214], ["Sn", "3b", 0.2945, 0, "5/6"], ["S", "6c", 0.0601, 0.5582, 0.0469], ["S", "6c", 0.1124, 0.7653, 0.502]], "relaxed_in": "r²SCAN", "starting_structure": "a calculated one from the Materials Project"}, "ground_state": {"method": "r²SCAN", "program": "dft", "energy_above_hull_meV_per_atom": 0, "magnetic_order": "none"}, "notes_on_the_results": {"notes": ["The undoped crystal's own electrons and holes change the coefficient by 10 μV/K or more up to 10¹⁹ per cm³ at 900 K, and the second set's often at heavier doping and lower temperature too. Those values, of which some even have their sign reversed, hang on the gap, and on giving electrons and holes the same relaxation time. r²SCAN usually makes a gap too narrow. HSE06 gives these bands a gap of 1.60 eV.", "The bands have a gap of 0.74 eV, against a gap of 0.76 eV without spin–orbit coupling.", "The sums count the calculated bands' states within 1.2 eV of the band edges, with BoltzTraP2's limit on the Fermi function's argument (fd._FD_XMAX) set to 60. For the second set, our script finds the mean squared velocity at each energy in bins of 0.005 meV, on up to eight randomly shifted k-meshes.", "BoltzTraP2 interpolated the bands from 214 k-points that symmetry leaves distinct, and misses further points near the edges by about 1 meV. The crystal's lattice planes lie up to 15.7 Å apart, so each k-point near a band edge was put on a line of 16 across the zone, at right angles to those planes. As a check, the sums were repeated with lines of half as many, and with a Fourier series that is smoother from one line to the next, each time with other random shifts. That changes the given tables of Seebeck coefficients and conductivities by 5% or less, with a coefficient's size taken as at least 86 μV/K and at most 500. Any that it changes by over 5%, or doesn't give, is null, as is an axis's coefficient wherever its conductivity is. So is any mass or power factor that rests on one, or itself changes by over 10%, or whose best doping isn't settled.", "The undoped values hang on the gap, and the coefficient above all on the assumption that electrons and holes have the same relaxation time. At 600 K they hold only for a perfect crystal, since a real one's defects can outnumber so few carriers. At 300 K so few carriers cross the gap that they aren't given."]}, "run_times": {"this_property": ["r²SCAN+SOC single point with band energies, 4 runs (24 atoms, 50 k-points): from 31 s (bands at 3 k-points) to 84 s (bands at 37 k-points) on 16 vCPUs (AMD EPYC), summing to 3.7 min.", "r²SCAN+SOC single point with band energies, 2 runs (24 atoms, 50 k-points, bands at 86 k-points): 3.8 to 7.9 min each on 16 vCPUs (Intel Xeon).", "BoltzTraP2, band interpolation and Boltzmann transport, 3 runs (24 atoms, 30 bands): from 20 s to 27 s (both of those: 214 irreducible k-points) on 4 vCPUs (AMD EPYC), summing to 72 s.", "Together these used 4.2 vCPU-hours."]}}